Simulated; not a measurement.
{"formula": "MnPt2Cu6", "space_group": "C2/m", "property": "electric field gradients and quadrupole couplings", "method": {"name": "r²SCAN", "program": "dft", "known_error": "These runs use the DFT code's usual PAW data, as the ground state did."}, "notes": ["The gradients are for atoms at rest. Vzz is the tensor's principal value of largest size. A coupling is the size of eQVzz/h, for the isotope's tabulated quadrupole moment Q (Stone, IAEA, INDC(NDS)-0833, 2021). A site's number counts its element's sites in the structure's order.", "Spin–orbit coupling is left out, which can move the gradients at and beside Pt. In our tests it moved some heavy elements' by next to nothing, and Bi's in Bi₂Se₃ by over half.", "We haven't compared a gradient at Pt with measurement, so the known error doesn't cover it.", "The gradients are those of the magnetic state, whose order, uneven filling of the orbitals or slight distortion can give a site a gradient or an asymmetry that the structure's symmetry forbids. Where it makes a site's atoms differ, the largest is given. An NQR line leaves out the hyperfine field of that order, which would split it.", "The remaining notes are on the crystal's structure and ground state.", "r²SCAN can give a metal moments that are too large, or that the real one lacks, and can choose the wrong order."], "caution": "Some of these results are doubtful; see the notes after them.", "values": {"sites": {"Mn": {"Vzz_1e21_V_per_m2": 4.29, "asymmetry": 0.03, "isotope": "55Mn", "quadrupole_coupling_size_MHz": 34.2, "highest_NQR_line_MHz": 10.3}, "Pt": {"Vzz_1e21_V_per_m2": -4.58, "asymmetry": 0.92, "Vzz_axis": "at 78° to its shortest bond (to Mn)"}, "Cu1": {"Vzz_1e21_V_per_m2": -1.43, "asymmetry": 0.77, "isotope": "63Cu", "quadrupole_coupling_size_MHz": 7.6, "highest_NQR_line_MHz": 4.16}, "Cu2": {"Vzz_1e21_V_per_m2": 1.36, "asymmetry": 0.13, "isotope": "63Cu", "quadrupole_coupling_size_MHz": 7.23, "highest_NQR_line_MHz": 3.63}, "Cu3": {"Vzz_1e21_V_per_m2": 1.58, "asymmetry": 0.62, "isotope": "63Cu", "quadrupole_coupling_size_MHz": 8.39, "highest_NQR_line_MHz": 4.46}}}, "structure": {"cell": {"a": 11.077, "b": 3.67, "c": 5.919, "beta": 108.1}, "sites": [["Mn", "2a", 0, 0, 0], ["Pt", "4i", 0.4441, 0, 0.6726], ["Cu", "4i", 0.1172, 0, 0.6713], ["Cu", "4i", 0.2259, 0, 0.3324], ["Cu", "4i", 0.3266, 0, 0.9992]], "relaxed_in": "r²SCAN", "starting_structure": "a calculated one from the Alexandria database"}, "ground_state": {"method": "r²SCAN", "program": "dft", "energy_above_hull_meV_per_atom": 47, "magnetic_order": "antiferromagnetic"}, "notes_on_the_results": {"notes": ["By Löwdin's projections in the DFT code, Pt's d orbitals hold 9.23 electrons, and dxy + dx²−y² − (dxz + dyz)/2 − dz² is +0.02, with z along the axis of Vzz. These counts move charge from anions to cations, so they compare only between sites with like neighbours, and to about 0.03 electron. A positive imbalance makes Vzz more positive, but uneven p orbitals, which aren't counted, often outweigh it.", "The gradient at Pt is what is left of large parts that cancel.", "At Mn, Cu1, Cu2 and Cu3, a coarser mesh of k-points may change the gradient by up to a quarter, or by 0.04 × 10²¹ V/m² where it is small.", "Where the asymmetry is near 1, Vzz's sign and axis say little."]}, "run_times": {"this_property": ["r²SCAN single point with electric field gradients (18 atoms, 864 k-points, spin-polarised): 3.7 min on 16 vCPUs (Intel Xeon).", "r²SCAN single point with electric field gradients on a coarser k-mesh as a check (18 atoms, 450 k-points, spin-polarised): 80 s on 16 vCPUs (Intel Xeon).", "r²SCAN single point (18 atoms, 450 k-points, spin-polarised): 2.7 min on 16 vCPUs (AMD EPYC).", "Together these used 2.1 vCPU-hours."]}}